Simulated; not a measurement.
{"formula": "MgPdAl2", "space_group": "Pnma", "property": "Bader charges", "method": {"name": "r²SCAN, with Bader's analysis of the density", "program": "our DFT code", "known_error": "In our tests on over 100 crystals, our DFT code's and VASP's mean charges of an element differed by 0.01 e in the median, and by about 0.3 e at most, in perchlorates, where our DFT code's match a calculation with all the electrons."}, "notes": ["Sites are numbered by element in the order of the structure's list, and are given only where an element's atoms differ by 0.05 e or more.", "A Bader charge is not an oxidation state: in a salt it's usually smaller, and in an alloy it also counts how the atoms share the space.", "Our own script averages the atoms' charges, and gives any maximum of the density on a bond between two like atoms of a non-metal or metalloid to those atoms.", "Electrons between the atoms, as in an electride, count as an atom's unless the density has a maximum there."], "values": {"mean_charges_e": {"Mg": 1.58, "Pd": -3.68, "Al": 1.05}, "charges_of_unlike_sites_e": {"Al1": 0.96, "Al2": 1.13}, "mean_basin_volumes_Å3": {"Mg": 6.4, "Pd": 35.6, "Al": 13.2}}, "structure": {"cell": {"a": 14.617, "b": 7.452, "c": 5.027}, "sites": [["Mg", "4c", 0.1094, 0.25, 0.2398], ["Mg", "4c", 0.3618, 0.25, 0.9459], ["Pd", "4c", 0.1864, 0.25, 0.7254], ["Pd", "4c", 0.431, 0.25, 0.454], ["Al", "8d", 0.0366, 0.0582, 0.746], ["Al", "8d", 0.2117, 0.5561, 0.9322]], "relaxed_in": "r²SCAN", "starting_structure": "a calculated one from the Alexandria database"}, "ground_state": {"method": "r²SCAN", "program": "our DFT code", "energy_above_hull_meV_per_atom": 0, "magnetic_order": "none"}, "run_times": {"this_property": ["Our DFT code, r²SCAN single point with Bader charges (32 atoms, 180 k-points): 41 s on 16 vCPUs (AMD EPYC)."]}}